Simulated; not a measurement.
{"formula": "Li4RhH5", "space_group": "I4/mmm", "property": "Seebeck coefficient against doping and temperature", "of": {"carriers": "electrons"}, "method": {"name": "Boltzmann equation at a constant relaxation time, on HSE06's bands with spin–orbit coupling, as our own script fitted them to its levels and r²SCAN's", "program": "The DFT code and BoltzTraP2 26.3.1", "known_error": "In our tests on five undoped semimetals at 300 K, it had the wrong sign in two, and missed the measured coefficients by 8 to 79 μV/K, while it gave another, Fe₂VAl, a false gap of about 1 eV. In later tests with the DFT code on ScAs and WSi₂, whose bands overlap by over 1 eV, it had the right signs, and missed their small coefficients by up to 7 μV/K. Our only test on a doped crystal whose bands overlap by over 0.1 eV in r²SCAN was Cu₃SbSe₄, which is really a semiconductor, and there it missed measured coefficients by up to 370 μV/K."}, "notes": ["Each mass is that of one parabolic band with as many electrons and the same conductivity or Seebeck coefficient. Those are of the electrons alone, and count the undoped crystal's own among them.", "The values without an axis are for grains of all orientations side by side.", "While one sign of carrier conducts, the coefficient depends on how the relaxation time changes with energy, and not on its length. The second set of values has scattering in proportion to the density of states, which in doped crystals missed measurements by more, nearly always falling short, and sometimes had the wrong sign. Among undoped semimetals it had the measured sign in CoSi, NbP, NbAs, TaAs and ScAs, but on r²SCAN's bands not in Fe₂VAl.", "Doping only moves the Fermi level in the static crystal's bands, which is crude at 10²¹ per cm³. Phonon drag and polarons are left out, and whether the crystal can be so doped or so heated isn't calculated.", "The remaining notes are on the crystal's structure and ground state.", "Another structure of this formula, one from Alexandria in space group I4/m, lies 56 meV per atom below the crystal.", "A real form can lie above another if it is made at high pressure or temperature. DFT can also misrank two forms, as r²SCAN puts rutile above anatase, and hcp Co above bcc."], "caution": "Some of these results are doubtful; see the notes after them.", "structure": {"cell": {"a": 6.497, "c": 3.911}, "sites": [["Li", "8i", 0.2894, 0, 0], ["Rh", "2b", 0, 0, 0.5], ["H", "2a", 0, 0, 0], ["H", "8j", 0.2311, 0.5, 0]], "relaxed_in": "r²SCAN", "starting_structure": "a calculated one from the Materials Project"}, "values": {"seebeck_coefficient_microvolt_per_K": null}, "ground_state": {"method": "r²SCAN", "program": "dft", "energy_above_hull_meV_per_atom": 79, "magnetic_order": "none"}, "notes_on_the_results": {"notes": ["The interpolation puts a band edge 40 meV beyond every calculated level, which is more than our check allows. So the figures are only a guide, and aren't counted as this crystal's values.", "The bands are r²SCAN's, corrected by a fit to HSE06's own levels at 87 k-points. Near the edges the fit misses a point that is left out of it by about 23 meV, on average.", "The bands have an overlap of 2.09 eV, against an overlap of 2.03 eV in r²SCAN with spin–orbit coupling. A narrow gap or an overlap can change much with the method, and these results with it.", "Within 0.3 eV of their bottom, the conduction bands have minima at a point near k = (1, 0, 0.28) (2 valleys). Here k is in the reciprocal axes of the conventional cell. Near the conduction band's bottom the fit misses one of HSE06's own levels by 70 meV, so a valley there may be only the fit's, and the electrons' masses and coefficients may be well off. Valleys with a barrier of under 15 meV between them count as one.", "BoltzTraP2 interpolated the bands from 835 k-points that symmetry leaves distinct, and misses further points in and around the overlap by about 4 meV.", "If the real crystal has a gap, even HSE06 may leave it too narrow or closed, since the structure was relaxed without one, which can move the bonds that set it.", "The undoped crystal's own electrons and holes change the coefficient by 10 μV/K or more up to 10²¹ per cm³ at 300 K, up to 10²¹ at 600 K and up to 10²¹ at 900 K, and the second set's often at heavier doping and lower temperature too. Those values, of which some even have their sign reversed, hang on the overlap, and on giving electrons and holes the same relaxation time.", "The undoped values hang on the overlap, and the coefficient above all on the assumption that electrons and holes have the same relaxation time.", "No doping that was calculated gives the coefficient the carriers' own sign, so they have no power factor.", "The remaining notes are on the crystal's structure and ground state.", "The crystal's relaxation began in space group Cmcm with 20 atoms in the primitive cell, and ended within 0.03 Å of the higher symmetry of space group I4/mmm."]}, "run_times": {"this_property": ["r²SCAN+SOC single point with band energies, 8 runs (10 atoms, 768 k-points): from 5 s (bands at 10 k-points) to 14 s (bands at 256 k-points) on 16 vCPUs (AMD EPYC), summing to 66 s.", "Gaussian-process model of a hybrid's correction to the bands, 5 runs: 1 to 2 s each on 4 vCPUs (AMD EPYC), summing to 9 s.", "HSE06+SOC single point with band energies, 4 runs (10 atoms, 6×6×6 k-mesh, light settings): from 32 s to 39 s (both of those: bands at 13 k-points) on 16 vCPUs (AMD EPYC), summing to 2.4 min.", "BoltzTraP2, band interpolation and Boltzmann transport (10 atoms, 3 bands, 835 irreducible k-points): 41 s on 4 vCPUs (AMD EPYC).", "BoltzTraP2, band interpolation and search for valleys (10 atoms, 3 bands, 835 irreducible k-points): 35 s on 4 vCPUs (AMD EPYC).", "Together these used 62 vCPU-minutes."]}}